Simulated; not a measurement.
{"formula": "Fe(NO3)3·5H2O", "space_group": "P-1", "property": "relaxed structure and formation energy", "method": {"name": "r²SCAN+U+rVV10 (U = 2.5 eV on Fe)", "program": "dft", "known_error": "On molecular and organic crystals with hydrogen in our tests, none with a Hubbard U, it put 14 formation energies 0.1 eV per atom below their measured enthalpies, and made volumes 5% too small, on average. Its competing phases and elements may have used any of our builds. Put on one zero, their energies agreed within 0.13 meV per atom in nine of ten, but about one magnetic run in fifty ended in another state."}, "notes": ["The hull is built from a list of measured and predicted phases of these elements, in the same method. Most of those were relaxed by a learned potential and then loosely by DFT, which in a few left the potential's cell as it was.", "The energies of the metals with a U, and of O₂, F₂ and Cl₂, each have a shift that is fitted to measured formation enthalpies.", "The formation energy leaves out zero-point energy, which matters with so much hydrogen.", "A label such as N1 counts that element's sites, in the structure's order.", "Our list of phases has no other structure of this formula, so none was compared.", "In our tests on oxides, the gap in r²SCAN with a U missed measured ones by 0.5 eV on average, and was about as often too wide as too narrow.", "r²SCAN+U+rVV10 can choose the wrong magnetic order, or give one to a crystal that really has none."], "caution": "Some of these results are doubtful; see the notes after them.", "structure": {"cell": {"a": 6.742, "b": 7.021, "c": 11.399, "alpha": 84.97, "beta": 81.54, "gamma": 70.1}, "sites": [["Fe", "2i", 0.2306, 0.2737, 0.2443], ["N", "2i", 0.1397, 0.345, 0.7244], ["N", "2i", 0.2366, 0.7786, 0.0383], ["N", "2i", 0.2847, 0.7174, 0.4645], ["H", "2i", 0.0312, 0.0225, 0.228], ["H", "2i", 0.0244, 0.311, 0.0543], ["H", "2i", 0.0827, 0.8654, 0.6481], ["H", "2i", 0.2591, 0.3267, 0.0077], ["H", "2i", 0.2738, 0.0883, 0.4579], ["H", "2i", 0.2824, 0.3166, 0.461], ["H", "2i", 0.4259, 0.5349, 0.2644], ["H", "2i", 0.447, 0.9351, 0.1433], ["H", "2i", 0.4322, 0.6118, 0.8433], ["H", "2i", 0.4289, 0.0511, 0.7492], ["O", "2i", -0.0078, 0.8592, 0.7254], ["O", "2i", 0.0369, 0.541, 0.3101], ["O", "2i", 0.0768, 0.8588, 0.1088], ["O", "2i", 0.1658, 0.3011, 0.0756], ["O", "2i", 0.215, 0.3976, 0.8023], ["O", "2i", 0.2199, 0.6804, 0.9543], ["O", "2i", 0.2264, 0.1815, 0.6742], ["O", "2i", 0.223, 0.879, 0.5225], ["O", "2i", 0.2647, 0.5607, 0.5156], ["O", "2i", 0.3058, 0.2026, 0.4111], ["O", "2i", 0.3632, 0.7251, 0.3592], ["O", "2i", 0.4143, 0.79, 0.0471], ["O", "2i", 0.4321, 0.431, 0.2094], ["O", "2i", 0.475, 0.0296, 0.1931]], "relaxed_in": "r²SCAN+U+rVV10 (U = 2.5 eV on Fe)", "before_relaxation": {"source": "a measured one from the Crystallography Open Database", "space_group": "P-1", "cell": {"a": 6.769, "b": 7.069, "c": 11.673, "alpha": 85.57, "beta": 80.66, "gamma": 70.28}, "sites": [["Fe", "2i", 0.2209, 0.2754, 0.2475], ["N", "2i", 0.1449, 0.3439, 0.726], ["N", "2i", 0.2342, 0.779, 0.0363], ["N", "2i", 0.2858, 0.7145, 0.4643], ["H", "2i", 0.013, 0.0433, 0.2397], ["H", "2i", 0.0567, 0.312, 0.0613], ["H", "2i", 0.079, 0.858, 0.6647], ["H", "2i", 0.252, 0.326, 0.0276], ["H", "2i", 0.26, 0.1138, 0.4506], ["H", "2i", 0.27, 0.296, 0.4544], ["H", "2i", 0.43, 0.503, 0.2557], ["H", "2i", 0.445, 0.948, 0.1538], ["H", "2i", 0.4529, 0.615, 0.8272], ["H", "2i", 0.463, 0.038, 0.7578], ["O", "2i", 0.0011, 0.8562, 0.7257], ["O", "2i", 0.0311, 0.542, 0.3078], ["O", "2i", 0.0742, 0.8592, 0.1062], ["O", "2i", 0.1676, 0.308, 0.0817], ["O", "2i", 0.2183, 0.399, 0.8015], ["O", "2i", 0.2198, 0.682, 0.9527], ["O", "2i", 0.2308, 0.1797, 0.6775], ["O", "2i", 0.2332, 0.8734, 0.5235], ["O", "2i", 0.2632, 0.5596, 0.5135], ["O", "2i", 0.2809, 0.2072, 0.4105], ["O", "2i", 0.3596, 0.7222, 0.3599], ["O", "2i", 0.4123, 0.789, 0.0455], ["O", "2i", 0.4337, 0.4181, 0.2159], ["O", "2i", 0.4579, 0.0277, 0.197]]}}, "values": {"formation_energy_eV_per_atom": -0.877, "energy_above_hull_meV_per_atom": 0, "band_gap_eV": 2.17, "gap_is_direct": false, "least_direct_gap_eV": 2.18, "density_g_per_cm3": 2.2, "volume_Å3_per_atom": 8.95, "magnetic_order": "ferromagnetic", "kind_of_order_is_decided_in_this_method": false, "net_moment_μB_per_formula_unit": 5.0, "dimensions_of_bonding": 0, "is_polar": false, "nearest_neighbours_Å": {"H–O": 0.97, "N–O": 1.22, "Fe–O": 1.99}, "neighbours": {"Fe": "6 O at 1.99 to 2.02 Å [FeO₆ octahedron, angles 81 to 102°]", "N1, N2 and N3": "3 O at 1.22 to 1.28 Å", "H1 and H6": "1 O at 0.98 Å, facing 1 O at 1.78 to 1.83 Å (O–H···O 163 to 164°)", "H2, H3, H5, H7, H8, H9 and H10": "1 O at 0.99 to 1.00 Å, facing 1 O at 1.61 to 1.73 Å (O–H···O 168 to 179°)", "H4": "1 O at 0.97 Å, facing 1 O at 2.09 Å (O–H···O 135°)", "O1, O4, O10, O13 and O14": "2 H at 0.97 to 1.00 Å (109 to 112° apart) and 1 Fe at 1.99 to 2.02 Å", "O2": "1 N at 1.28 Å and 1 Fe at 2.02 Å (N–O–Fe 127°)", "O3, O5, O6, O7, O8, O9, O11 and O12": "1 N at 1.22 to 1.28 Å"}, "lowest_mixture_of_other_formulas": [{"formula": "(H3O)NO3", "space_group": "Pna2_1", "share_of_atoms": 0.857, "formation_energy_eV_per_atom": -0.77, "structure_is_from": "the Materials Project"}, {"formula": "FeO(OH)", "space_group": "Pnma", "share_of_atoms": 0.143, "formation_energy_eV_per_atom": -1.494, "structure_is_from": "the Materials Project"}], "energy_above_that_mixture_meV_per_atom": -3}, "measured": ["Measured at 100 K: a = 6.769 Å, b = 7.069 Å, c = 11.673 Å, α = 85.57°, β = 80.66° and γ = 70.28° (Schmidt et al., Acta Crystallographica C, 2012; COD 2018520). The relaxed volume is 3.3% smaller. In the measured cell, the relaxed fractional coordinates put every atom but H within 0.17 Å of its measured place, and every H within 0.26 Å. A measured place of H is often rough, above all where it was found with X-rays, which hardly see H and put it too near the atom that it is bonded to.", "Measured: volume 9.26 Å³/atom (100 K, diffraction)."], "notes_on_the_results": {"notes": ["DFT reaches this structure both by itself and after a learned potential has taken the relaxation's first steps. No distortion of lower symmetry was looked for, except any that an order of spins or orbitals brings, so the crystal may be unstable against one.", "Another state ties with parallel spins, which are shown by convention.", "The lowest orders that were compared lie within 1 meV per magnetic atom of each other, so in this method the crystal would order only below about 10 K, if at all, unless other pairs of spins couple more strongly.", "Through its 6 O, Fe shares a corner with 1 N. Through its 3 O, N1 shares a corner with 1 Fe. Through their 3 O, N2 and N3 each share no corner.", "The strongest bonds, judged by their lengths, form separate FeNH₁₀O₈ and NO₃ groups, and the shortest contact between those is H–O at 1.61 Å. Between atoms other than H it is O–O at 2.61 Å.", "The formation energy is relative to Fe's fitted energy, N₂ molecules, H₂ molecules and O₂'s fitted energy.", "The relaxed crystal is itself among the listed phases, one from the Materials Project, and the Materials Project or the COD lists a sample in its space group.", "The magnetic order is undecided, since the lowest states are too close to rank with confidence.", "Occupations of the d shells' natural orbitals, out of 1 for each spin, with U = 2.5 eV on Fe: Fe, majority 1.00 × 2, 0.99 × 3 and minority 0.25, 0.22, 0.09, 0.07, 0.05.", "The band gap is indirect, from the zone-boundary point k = (0.5, 0, 0.5) to a point near k = (0.38, 0.55, −0.22). Both edges of the gap belong to the minority spin. The least direct gap within one spin lies at the zone-boundary point k = (0.5, 0, 0.5). Here k is in the reciprocal axes of the conventional cell."]}, "run_times": {"relaxation_and_ground_state": ["The learned potential PET-OMat, first guess at the structure, which DFT may not use (56 atoms): 25 s on 4 vCPUs (AMD EPYC).", "r²SCAN+U+rVV10 single point, 26 runs: from 11 s (56 atoms, 24 k-points, spin-polarised, light settings) to 44 s (112 atoms, 12 k-points, spin-polarised, light settings) on 16 vCPUs, summing to 11 min.", "r²SCAN+U+rVV10 relaxation, 6 runs (spin-polarised): from 13 s (56 atoms, 24 k-points, 2 steps) to 3.8 min (112 atoms, 48 k-points, 2 steps) on 16 vCPUs, summing to 9.8 min.", "r²SCAN+U+rVV10 single point with band energies, 2 runs (56 atoms, 96 k-points, spin-polarised): 56 s (bands at 104 k-points) and 1.8 min (bands at 38 k-points) on 16 vCPUs.", "Together these used 6.3 vCPU-hours."]}}